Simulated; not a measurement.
{"formula": "RaNpO3", "space_group": "Imma", "property": "relaxed structure and formation energy", "method": {"name": "r²SCAN", "program": "dft", "known_error": "On compounds of Pa to Cm in our tests, with or without rVV10, it missed over 50 measured formation enthalpies by 0.07 to 0.08 eV per atom and 147 volumes by 2.2% on average."}, "notes": ["DFT took every step of the relaxation. No distortion of lower symmetry was looked for, except any that an order of spins or orbitals brings, so the crystal may be unstable against one.", "The values with spin–orbit coupling rest on a further run, with no atom moved and the spins started along c. All the others leave it out. With Pa to Cm we haven't tested the coupling's effect on the formation energy against measurement, and it can differ much between functionals and between programs.", "The hull is built from a list of measured and predicted phases of these elements, in the same method. Most of those were relaxed by a learned potential and then loosely by DFT, which in a few left the potential's cell as it was.", "In our tests the cohesive energies of Th to Cm missed by up to 1 eV per atom.", "A label such as O1 counts that element's sites, in the structure's order.", "The formation energy is relative to bcc Ra, α-Np and O₂ molecules.", "Nearly all the compounds of Ra from which the hull is built are copies of like elements' compounds, so a missing competing phase is likelier than usual.", "A partly filled 5f shell has several states in r²SCAN, and a calculation can end in one that is up to 0.1 eV per atom above the lowest, with another gap and another ranking of the magnetic orders.", "The moments on neptunium are the spins alone, without the orbital moment, which opposes the spin and is usually as large or larger. The real moments on neptunium, and their order, may be quite different, or they may vanish.", "Radium and neptunium have no stable isotopes, so this crystal is radioactive.", "With spin–orbit coupling a gap in r²SCAN is usually too narrow, so it needn't be nearer the real one than the gap without.", "r²SCAN can choose the wrong magnetic order, or give one to a crystal that really has none."], "values": {"formation_energy_eV_per_atom": -3.374, "energy_above_hull_meV_per_atom": 0, "cohesive_energy_eV_per_atom": 6.24, "band_gap_eV": 1.66, "gap_is_direct": false, "least_direct_gap_eV": 1.75, "density_g_per_cm3": 9.62, "volume_Å3_per_atom": 17.64, "magnetic_order": "antiferromagnetic", "kind_of_order_is_decided_in_this_method": true, "net_moment_μB_per_formula_unit": 0.0, "formation_energy_with_spin_orbit_eV_per_atom": -3.374, "band_gap_with_spin_orbit_eV": 1.45, "dimensions_of_bonding": 3, "is_polar": false, "nearest_neighbours_Å": {"Np–O": 2.25, "Ra–O": 2.83}, "neighbours": {"Ra": "12 O at 2.83 to 3.50 Å [RaO₁₂ cuboctahedron]", "Np": "6 O at 2.25 Å [NpO₆ octahedron]", "O1": "2 Np at 2.25 Å (162° apart) and 4 Ra (1 at 2.83, 2 at 3.17 and 1 at 3.50 Å)", "O2": "2 Np at 2.25 Å (166° apart) and 4 Ra (2 at 2.95 and 2 at 3.35 Å)"}, "shortest_distances_of_other_pairs_Å": {"Ra–Np": 3.84}, "lowest_mixture_of_other_formulas": [{"formula": "Ra3Np2O7", "space_group": "I4/mmm", "share_of_atoms": 0.8, "formation_energy_eV_per_atom": -3.233, "structure_is_by_analogy": true}, {"formula": "NpO2", "space_group": "Fm-3m", "share_of_atoms": 0.2, "formation_energy_eV_per_atom": -3.689, "structure_is_from": "the Materials Project"}], "energy_above_that_mixture_meV_per_atom": -50}, "structure": {"cell": {"a": 6.286, "b": 8.87, "c": 6.327}, "sites": [["Ra", "4e", 0, 0.25, 0.4964], ["Np", "4a", 0, 0, 0], ["O", "4e", 0, 0.25, 0.9432], ["O", "8g", 0.25, 0.0304, 0.25]], "relaxed_in": "r²SCAN", "before_relaxation": {"source": "a guess, made by putting other elements into another crystal's structure, with its cell estimated from like compounds, by learned potentials and a fit to DFT's volumes", "space_group": "Pnma", "cell": {"a": 6.266, "b": 8.845, "c": 6.315}, "sites": [["Ra", "4c", 0.0243, 0.25, 0.4911], ["Np", "4a", 0, 0, 0], ["O", "4c", 0.4812, 0.25, 0.5799], ["O", "8d", 0.2241, 0.544, 0.7247]]}}, "notes_on_the_results": {"notes": ["The crystal's relaxation began in space group Pnma with 20 atoms in the primitive cell, and ended within 0.03 Å of the higher symmetry of space group Imma.", "Through its 12 O, Ra shares faces with 6 Ra and 8 Np, and corners with 12 Ra. Through its 6 O, Np shares faces with 8 Ra, and corners with 6 Np (Np–O–Np 162 to 166°).", "Another structure of this formula, one built by analogy with a form of BaPuO₃, in space group Pnma, is level with the crystal, and has nearly the same volume.", "The band gap is indirect, from the zone-boundary point k = (0.5, 0.5, 0) to Γ. The least direct gap lies at Γ. r²SCAN puts the filled 5f levels of neptunium too high and the empty ones too low, so the real gap may be much wider than r²SCAN's, as it was by 1.5 to 2 eV in our tests of three dioxides. Here k is in the reciprocal axes of the conventional cell.", "A run with spin–orbit coupling can settle in several states, so it was started both afresh and from the saved density of a run without the coupling. The start from the density gives the values with the coupling, since it ended 146 meV per Np atom below the fresh start, which had a gap of 1.24 eV. These starts can't rule out a still lower state. Each run that read the density was on the DFT code, and its time includes a repeat of the run that saved it."]}, "run_times": {"relaxation_and_ground_state": ["r²SCAN single point, 7 runs (20 atoms): from 20 s (36 k-points, light settings) to 4.2 min (36 k-points, spin-polarised, light settings) on 4 vCPUs (AMD EPYC), summing to 12 min.", "r²SCAN single point, 16 runs (spin-polarised): from 26 s (10 atoms, 6×6×6 k-mesh) to 3.4 min (40 atoms, 18 k-points, light settings) on 16 vCPUs (AMD EPYC), summing to 21 min.", "r²SCAN relaxation, 4 runs (20 atoms, spin-polarised): from 69 s (72 k-points, 3 steps) to 3.4 min (36 k-points, 11 steps) on 16 vCPUs (AMD EPYC), summing to 8.0 min.", "r²SCAN single point with band energies, 3 runs (10 atoms, 6×6×6 k-mesh, spin-polarised): from 25 s (bands at 9 k-points) to 28 s (bands at 116 k-points) on 16 vCPUs (AMD EPYC), summing to 79 s.", "r²SCAN single point with band energies (10 atoms, 48 k-points, bands at 11 k-points, spin-polarised): 39 s on 4 vCPUs (AMD EPYC).", "r²SCAN+SOC single point with band energies, 2 runs (10 atoms, 48 k-points): 41 s (bands at 11 k-points) and 77 s (with a search for the band edges over many further k-points) on 16 vCPUs (AMD EPYC).", "r²SCAN+SOC single point with band energies, 2 runs (10 atoms, 48 k-points): 4.2 min (bands at 11 k-points) and 6.7 min (with a search for the band edges over many further k-points) on 4 vCPUs (Intel Xeon).", "Together these used 10 vCPU-hours."]}}